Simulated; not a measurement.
{"material": "LaGaO₃/Ba₀.₅Pb₀.₅GeO₃ on SrTiO₃(001)", "family": "junctions of perovskite oxides", "design": {"substrate": "SrTiO3", "face": "001", "first": "LaGaO3", "second": "Ba0.5Pb0.5GeO3"}, "method": "PAW at 520 eV. Each layer is relaxed in r²SCAN as a strained bulk crystal. Its band edges are those of a dielectric-dependent hybrid, which is PBE0 with its share of exact exchange set once to the inverse of the layer's electronic permittivity in r²SCAN. r²SCAN adds the shifts from a finer k-mesh and from spin–orbit coupling. The potentials at the atoms of an r²SCAN superlattice line up the two layers, whose middles are held while the interfaces relax, and the barriers are the mean of its two interfaces'.", "check_against_measurements": {"summary": "The barrier for holes was compared with five measured junctions (Schafranek et al., 2011; Treske et al., 2015; Baniecki et al., 2017; Kim et al., 2019; Hoffmann et al., 2026), which are too few for a verdict. Two of the five are photoemission values that their authors think 0.3 and 0.4 eV too small, and two more junctions were left out since laboratories disagree. Its mean error was 0.58 eV in a value, more than the measured values' mean size of 0.34 eV, and 0.43 eV in a change between two junctions, which beats predicting no change (0.73 eV) only through one of the five. Two barriers calculated as 1.1 eV were measured as 0.16 and 0.30 eV, and one calculated as −0.54 eV as 0.15 eV. HSE06, which hadn't been chosen beforehand, did better on the same five, with 0.37 eV in a value and 0.16 eV in a change. The barrier for electrons did worse than predicting no change, with a mean error of 1.2 eV on six junctions, whose values were derived from valence offsets and gaps, or from tunnelling fits that their authors call underestimates (Kim et al., 2017 and 2019; Cho et al., 2021). Alloys and the gaps are unchecked.", "properties": {"barrier for holes": {"bar": "missed, with too few cases, an error in a change of 0.43 eV, against a bar of 0.35 and 0.73 for predicting no change, and an error in a value of 0.58 eV, against a bar of 0.17", "least_change_taken_as_resolved": "0.75 eV"}}, "failed": {"barrier for electrons": "an error in a change of 0.83 eV, against a bar of 0.13 and 0.27 for predicting no change"}}, "no_result": "A layer has next to no gap in r²SCAN, so it has no permittivity to set the hybrid by.", "run_times": ["r²SCAN relaxation of a strained layer in the DFT code, 4 runs (20 atoms): 26 to 95 s each on 16 vCPUs (AMD EPYC, Intel Xeon).", "r²SCAN bands and permittivity of a strained layer in the DFT code (20 atoms): 72 s on 16 vCPUs (AMD EPYC).", "r²SCAN bands and permittivity of a strained layer in the DFT code, with no result: 8 s on 16 vCPUs (AMD EPYC).", "r²SCAN relaxation of the superlattice (120 atoms): 187 s on 16 vCPUs (AMD EPYC)."]}